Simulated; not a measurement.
{"formula": "Au2Be", "space_group": "I4/mmm", "property": "relaxed structure and formation energy", "method": {"name": "r²SCAN", "program": "our DFT code", "known_error": "On alloys and other crystals with few anions or none in our tests, it missed measured formation enthalpies by 0.05 eV per atom and volumes by 1.5% on average. Its competing phases and elements may have used one too. Put on one zero, their energies agreed within 0.13 meV per atom in nine of ten, but about one magnetic run in fifty ended in another state."}, "notes": ["A learned potential took the relaxation's first steps, and DFT finished it. No distortion of lower symmetry was looked for, except any that an order of spins or orbitals brings, so the crystal may be unstable against one.", "The values with spin–orbit coupling rest on a further run, with no atom moved. All the others leave it out. In our tests on six compounds, our DFT code and VASP differed by 0.01 eV per atom on average in the coupling's effect on the formation energy.", "The hull is built from a list of measured and predicted phases of these elements, in the same method. Most of those were relaxed by a learned potential and then loosely by DFT, which in a few left the potential's cell as it was.", "In our tests the cohesive energies of 22 transition metals missed by 0.4 eV per atom on average, and a compound carries its elements' errors in proportion.", "The states at the Fermi level are averaged over about 0.1 eV.", "The formation energy is relative to fcc Au and hcp Be.", "The relaxed crystal is itself among the listed phases, one from the Materials Project."], "caution": "Some of these results are doubtful; see the notes after them.", "structure": {"cell": {"a": 2.899, "c": 10.239}, "sites": [["Au", "4e", 0, 0, 0.3582], ["Be", "2a", 0, 0, 0]], "relaxed_in": "r²SCAN", "before_relaxation": {"source": "a calculated one from the Materials Project", "space_group": "I4/mmm", "cell": {"a": 2.919, "c": 10.099}, "sites": [["Au", "4e", 0, 0, 0.3582], ["Be", "2a", 0, 0, 0]]}}, "values": {"formation_energy_eV_per_atom": -0.119, "energy_above_hull_meV_per_atom": 0, "cohesive_energy_eV_per_atom": 3.67, "band_gap_eV": 0.0, "states_at_fermi_level_per_eV_per_atom": 0.23, "unenhanced_sommerfeld_coefficient_mJ_per_K2_per_mol_of_atoms": 0.55, "density_g_per_cm3": 15.55, "volume_Å3_per_atom": 14.34, "magnetic_order": "none", "formation_energy_with_spin_orbit_eV_per_atom": -0.136, "band_gap_with_spin_orbit_eV": 0.0, "states_at_fermi_level_with_spin_orbit_per_eV_per_atom": 0.24, "dimensions_of_bonding": 3, "is_polar": false, "nearest_neighbours_Å": {"Au–Be": 2.51}, "neighbours": {"Au": "4 Be at 2.51 Å and 9 Au (5 at 2.90 and 4 at 3.02 Å)", "Be": "8 Au at 2.51 Å [cube]"}, "shortest_distances_of_other_pairs_Å": {"Be–Be": 2.9}, "lowest_mixture_of_other_formulas": [{"formula": "Au3Be", "space_group": "Cmcm", "share_of_atoms": 0.667, "formation_energy_eV_per_atom": -0.105, "structure_is_from": "OQMD"}, {"formula": "AuBe", "space_group": "P2_13", "share_of_atoms": 0.333, "formation_energy_eV_per_atom": -0.131, "structure_is_from": "the Materials Project"}], "energy_above_that_mixture_meV_per_atom": -5}, "notes_on_the_results": {"notes": ["Learned potentials relaxed some other structures of this formula and put them higher, and DFT didn't calculate them, so one may still be lower. The nearest is in space group Cmcm, and is estimated to lie about 40 meV per atom higher.", "No lower state came from starting with parallel spins."]}, "run_times": {"relaxation_and_ground_state": ["Our DFT code, r²SCAN single point, 4 runs (3 atoms): from 4 s (800 k-points, light settings) to 7 s (800 k-points, spin-polarised, light settings) on 4 vCPUs (AMD EPYC), summing to 21 s.", "Our DFT code, r²SCAN relaxation (3 atoms, 972 k-points, 6 steps): 8 s on 4 vCPUs (AMD EPYC).", "Our DFT code, r²SCAN relaxation (3 atoms, 6,561 k-points, 6 steps): 9 s on 16 vCPUs (AMD EPYC).", "Our DFT code, r²SCAN single point with band energies (3 atoms, 1,125 k-points, bands at 387 k-points): 8 s on 4 vCPUs (AMD EPYC).", "Our DFT code, r²SCAN single point with density of states (3 atoms, 3,087 k-points): 9 s on 4 vCPUs (AMD EPYC).", "Our DFT code, r²SCAN+SOC single point with density of states (3 atoms, 3,087 k-points): 9 s on 16 vCPUs (AMD EPYC).", "Together these used 7.9 vCPU-minutes."]}}